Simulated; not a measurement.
{"formula": "LiAlTe2", "space_group": "I-42d", "property": "point defect", "of": {"defect": "Te vacancy"}, "method": {"name": "DD-RSH-CAM supercell at one k-point, with the atoms held where r²SCAN+rVV10 left them after a search in PBEsol, and corrected for its size", "program": "VASP 6.6.1, with our DFT code for the band gap and the permittivities, and pydefect 0.10.1 for the correction", "known_error": "Seven anion vacancies' levels were 0.2 eV from measured ones on average."}, "notes": ["Charges from +2 to −2 were calculated, in a supercell of 48 atoms whose images lie 11.6 Å apart. There, at one mean-value k-point, away from Γ, VASP relaxed 13 defect structures with PBEsol, and then, with r²SCAN+rVV10, the best at each charge that the defect held. A relaxation stops, often at its first step in the second functional, once it is predicted to gain under 4 meV more in the first or 8 meV in the second, and that gain is counted. One that runs out of steps may have up to 50 meV left. The size correction (after Kumagai and Oba) uses a static permittivity of 7.4 to 8.0 by axis.", "Only the nearest neighbours are listed, so longer bonds may be left out.", "The remaining notes are on the crystal's structure and ground state.", "The gap in r²SCAN+rVV10 is typically 20 to 30% too narrow, by our tests.", "With spin–orbit coupling a gap in r²SCAN+rVV10 is usually too narrow, so it needn't be nearer the real one than the gap without."], "values": {"host_band_gap_eV": 3.54, "stable_charges": [2, 0, -2], "further_charges_may_be_stable": true, "transition_levels": [{"charges": "+2/0", "above_valence_band_eV": 1.26, "below_conduction_band_eV": 2.29}, {"charges": "0/-2", "above_valence_band_eV": 2.95, "below_conduction_band_eV": 0.59}]}, "structure": {"cell": {"a": 6.35, "c": 11.766}, "sites": [["Li", "4a", 0, 0, 0], ["Al", "4b", 0, 0, 0.5], ["Te", "8d", 0.2669, 0.25, 0.125]], "relaxed_in": "r²SCAN+rVV10", "starting_structure": "a measured one from the Crystallography Open Database"}, "ground_state": {"method": "r²SCAN+rVV10", "program": "our DFT code", "energy_above_hull_meV_per_atom": 0, "magnetic_order": "none"}, "notes_on_the_results": {"notes": ["VASP then ran DD-RSH-CAM on five of the defect's structures and on the perfect cell, with the atoms held. Those are the states that were stable in r²SCAN or might become so, and the hybrid hasn't tested any other charge. The valence-band top is the perfect cell's highest level, moved by r²SCAN's step from its k-point to the true top, and the gap of 3.5 eV is DD-RSH-CAM's by our DFT code. These values leave out spin–orbit coupling, which narrows the ground state's gap by 0.22 eV. DD-RSH-CAM's share of exact exchange falls from 100% at short range to 18% at long range, which is the inverse of the crystal's electronic permittivity, and is half way between at 0.4 Å.", "As the Fermi level rises through the gap, the defect's charge goes from +2 to 0, then −2. (+2/0) lies 1.26 eV above the valence-band top and 2.29 eV below the conduction-band bottom. It takes more than one electron at once (negative U), and there the charge +1 lies 0.40 eV higher. (0/−2) lies 2.95 eV above the valence-band top and 0.59 eV below the conduction-band bottom. It takes more than one electron at once, but there the charge −1 lies 0.04 eV higher, so near that a negative U isn't shown.", "Counting from the valence-band top, the study from r²SCAN+rVV10's energies, in HSE06's gap of 3.1 eV, has (+2/0) at 0.84 eV; (0/−1) at 2.58 eV; (−1/−2) at 2.65 eV. That puts (+2/0) 2.25 eV, (0/−1) 0.50 eV and (−1/−2) 0.43 eV below HSE06's conduction-band bottom.", "At a charge of +2, its 2 nearest Al (at first 2.62 Å away) move about 0.75 Å outwards, and its 2 nearest Li (at first 2.75 Å away) move about 0.3 Å outwards. At a charge of 0, its 2 nearest Al (at first 2.62 Å away) move about 0.5 Å inwards, and its 2 nearest Li (at first 2.75 Å away) move about 0.2 Å outwards. At a charge of −2, one Li atom nearby moves 1.0 Å towards the site, and then has 3 Te at 2.92 to 3.26 Å, 2 Al at 3.02 to 3.15 Å and 1 Li at 3.14 Å, while one other Li atom moves 0.9 Å towards the site."]}, "run_times": {"this_property": ["Our DFT code, r²SCAN DFPT permittivity and Born charges with their ground state (8 atoms, 75 k-points, further k-points of its own for the field's response): 39 s on 4 vCPUs (Intel Xeon Platinum 8488C).", "Our DFT code, RPA@r²SCAN dielectric matrix at one q-point with its ground state (8 atoms, 4 k-points, 990 empty bands, 150 eV screening cutoff): 26 s on 16 vCPUs (AMD EPYC).", "Our DFT code, DD-RSH-CAM single point (8 atoms, 75 k-points): 28 s on 16 vCPUs (AMD EPYC).", "Our DFT code, DD-RSH-CAM's screened stand-in single point with band energies (8 atoms, 75 k-points, bands at 4 k-points): 70 s on 16 vCPUs (AMD EPYC).", "Our DFT code, r²SCAN single point, 2 runs (8 atoms): 8 s (36 k-points) and 10 s (200 k-points) on 4 vCPUs (AMD EPYC).", "Our DFT code, r²SCAN single point with band energies, 2 runs (8 atoms, 36 k-points): 7 s (bands at 10 k-points) and 14 s (bands at 49 k-points) on 4 vCPUs (AMD EPYC).", "Our DFT code, HSE06 single point with band energies (8 atoms, 75 k-points, bands at 4 k-points): 49 s on 16 vCPUs (AMD EPYC).", "Our DFT code, r²SCAN single point with band energies (8 atoms, 75 k-points, bands at 4 k-points): 7 s on 4 vCPUs (AMD EPYC).", "Our DFT code, r²SCAN DFPT Γ-point phonons, permittivity and Born charges with their ground state (8 atoms, 75 k-points, further k-points of its own for the field's response): 36 s on 16 vCPUs (AMD EPYC).", "pydefect, finite-size charge corrections, 18 runs: 2 to 3 s each on 4 vCPUs (AMD EPYC), summing to 42 s.", "Its runs, timed or not, include those on the perfect crystal, and the semilocal search for the defect's structures."]}}